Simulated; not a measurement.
{"formula": "SbF5", "space_group": "C2/c", "property": "electric field gradients and quadrupole couplings", "method": {"name": "r²SCAN+rVV10", "program": "dft", "known_error": "In our tests on 74 crystals, 83 quadrupole couplings of various elements lay typically 10% from the measured ones, and within 25% four times in five, though small ones can be far off."}, "notes": ["The gradients are for atoms at rest. Vzz is the tensor's principal value of largest size. A coupling is the size of eQVzz/h, for the isotope's tabulated quadrupole moment Q (Stone, IAEA, INDC(NDS)-0833, 2021). A site's number counts its element's sites in the structure's order.", "Spin–orbit coupling is left out, which can move the gradients at and beside Sb. In our tests it moved some heavy elements' by next to nothing, and Bi's in Bi₂Se₃ by over half.", "The remaining notes are on the crystal's structure and ground state.", "The gap of a halide in r²SCAN+rVV10 is typically 25 to 35% too narrow, by our tests."], "caution": "The crystal's structure or ground state is in some doubt; see the notes after the results.", "structure": {"cell": {"a": 9.496, "b": 4.891, "c": 7.557, "beta": 113.87}, "sites": [["Sb", "4a", 0, 0, 0], ["F", "4e", 0, 0.1543, 0.25], ["F", "8f", 0.0925, 0.314, 0.959], ["F", "8f", 0.1924, 0.1523, 0.6382]], "relaxed_in": "r²SCAN+rVV10", "starting_structure": "a calculated one from the Alexandria database"}, "values": {"sites": {"Sb": {"Vzz_1e21_V_per_m2": 33.3, "asymmetry": 0.01, "Vzz_axis": "towards a neighbouring F", "isotope": "121Sb", "quadrupole_coupling_size_MHz": 438, "highest_NQR_line_MHz": 131}, "F1": {"Vzz_1e21_V_per_m2": 16.6, "asymmetry": 0.31}, "F2": {"Vzz_1e21_V_per_m2": 18.2, "asymmetry": 0.15}, "F3": {"Vzz_1e21_V_per_m2": 18.4, "asymmetry": 0.14}}}, "ground_state": {"method": "r²SCAN+rVV10", "program": "dft", "energy_above_hull_meV_per_atom": 0, "magnetic_order": "none"}, "notes_on_the_results": {"notes": ["Among the atoms of Sb, Vzz lies along 2 different directions.", "By Löwdin's projections, Sb's p orbital along the axis of Vzz holds 0.48 electrons, and the two across it 0.48 each on average. These counts move charge from anions to cations, so they compare only between sites with like neighbours, and to about 0.03 electron. In our tests an imbalance of under 0.2 electron followed the gradient poorly.", "The remaining notes are on the crystal's structure and ground state.", "The crystal's relaxation moved far from the starting structure."]}, "run_times": {"this_property": ["r²SCAN+rVV10 single point with electric field gradients (12 atoms, 240 k-points): 6 s on 16 vCPUs (AMD EPYC).", "r²SCAN+rVV10 single point (12 atoms, 240 k-points): 8 s on 16 vCPUs (AMD EPYC).", "Together these used 3.7 vCPU-minutes."]}}